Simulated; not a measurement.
{"formula": "Sr3Pt4As4", "space_group": "Pmmm", "property": "plasma frequency and Fermi velocity", "method": {"name": "r²SCAN", "program": "The DFT code and BoltzTraP2 26.3.1", "known_error": "In our tests on 28 metals, its plasma frequencies missed the measured ones by 13% in the median and were mostly too high, most of all in the magnets Fe and FeSn, at 1.7 and 2.6 times the measured."}, "notes": ["BoltzTraP2 interpolated the bands from 1060 irreducible k-points. The sums over the Fermi surface are at 300 K, without spin–orbit coupling. The plasma frequency is Drude's, unscreened. All electrons are taken to have one mean free path λ, which isn't calculated. Correlations that make electrons heavier are left out."], "values": {"plasma_frequency_eV": 3.02, "rms_fermi_velocity_1e5_m_per_s": 4.36, "resistivity_times_mean_free_path_1e-16_ohm_m2": 27.1, "lowest_plasma_frequency_eV": 2.45, "highest_plasma_frequency_eV": 3.66, "resistivity_times_mean_free_path_along_best_axis_1e-16_ohm_m2": 18.6, "resistivity_times_mean_free_path_along_worst_axis_1e-16_ohm_m2": 35.4}, "structure": {"cell": {"a": 4.333, "b": 4.338, "c": 12.642}, "sites": [["Sr", "1a", 0, 0, 0], ["Sr", "2r", 0, 0.5, 0.3003], ["Pt", "1c", 0, 0, 0.5], ["Pt", "1h", 0.5, 0.5, 0.5], ["Pt", "2s", 0.5, 0, 0.1905], ["As", "2s", 0.5, 0, 0.3844], ["As", "2t", 0.5, 0.5, 0.1031]], "relaxed_in": "r²SCAN", "starting_structure": "a calculated one from the Open Quantum Materials Database"}, "ground_state": {"method": "r²SCAN", "program": "dft", "energy_above_hull_meV_per_atom": 40, "magnetic_order": "none"}, "notes_on_the_results": {"notes": ["The plasma frequency is 3.66 eV along b, 2.80 along c and 2.45 along a, with a root mean square of 3.02. On their own k-mesh, these sums have 0.40 states per eV and atom at the Fermi level.", "The resistivity times λ is 18.6 × 10⁻¹⁶ Ω m² along b, 34.6 along a and 35.4 along c, with a harmonic mean of 27.1."]}, "run_times": {"this_property": ["r²SCAN single point with band energies, 7 runs (11 atoms, 196 k-points): from 10 s (bands at 70 k-points) to 41 s (bands at 1,060 k-points) on 16 vCPUs (AMD EPYC), summing to 2.8 min.", "BoltzTraP2, band interpolation and Boltzmann transport, 4 runs (11 atoms, 6 bands): from 4 s (70 irreducible k-points) to 7 s (1,060 irreducible k-points) on 4 vCPUs (AMD EPYC), summing to 20 s.", "Together these used 45 vCPU-minutes."]}}